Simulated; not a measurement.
{"formula": "La2NiGa2", "space_group": "C2/m", "property": "relaxed structure and formation energy", "method": {"name": "r²SCAN", "program": "dft", "known_error": "On alloys and other crystals with few anions or none in our tests, it missed measured formation enthalpies by 0.05 eV per atom and volumes by 1.5% on average. Its competing phases and elements may have used any of our builds. Put on one zero, their energies agreed within 0.13 meV per atom in nine of ten, but about one magnetic run in fifty ended in another state."}, "notes": ["A learned potential took the relaxation's first steps, and DFT finished it. No distortion of lower symmetry was looked for, except any that an order of spins or orbitals brings, so the crystal may be unstable against one.", "The hull is built from a list of measured and predicted phases of these elements, in the same method. Most of those were relaxed by a learned potential and then loosely by DFT, which in a few left the potential's cell as it was.", "In our tests the cohesive energies of 22 transition metals missed by 0.4 eV per atom on average, and a compound carries its elements' errors in proportion.", "The states at the Fermi level are averaged over about 0.1 eV.", "A label such as La1 counts that element's sites, in the structure's order.", "The formation energy is relative to double hcp La, ferromagnetic fcc Ni and α-Ga.", "Our list of phases has no other structure of this formula, so none was compared."], "values": {"formation_energy_eV_per_atom": -0.576, "energy_above_hull_meV_per_atom": 70, "cohesive_energy_eV_per_atom": 4.21, "band_gap_eV": 0.0, "states_at_fermi_level_per_eV_per_atom": 0.76, "unenhanced_sommerfeld_coefficient_mJ_per_K2_per_mol_of_atoms": 1.8, "density_g_per_cm3": 6.59, "volume_Å3_per_atom": 24.0, "magnetic_order": "none", "dimensions_of_bonding": 3, "is_polar": false, "nearest_neighbours_Å": {"Ni–Ga": 2.45, "La–Ni": 2.88}, "neighbours": {"La1": "2 Ni at 2.88 Å, 6 Ga at 3.10 to 3.35 Å and 4 La (2 at 3.87 and 2 at 3.92 Å)", "La2": "4 Ni (2 at 3.03, 1 at 3.62 and 1 at 3.67 Å), 7 Ga at 3.26 to 3.34 Å and 2 La at 3.87 Å", "Ni": "3 Ga (2 at 2.45 and 1 at 2.57 Å) and 6 La (4 at 2.88 to 3.03 and 2 at 3.62 to 3.67 Å)", "Ga1": "2 Ni at 2.45 Å, 1 Ga at 2.52 Å and 6 La at 3.10 to 3.34 Å", "Ga2": "1 Ni at 2.57 Å, 1 Ga at 2.83 Å (Ni–Ga–Ga 108°) and 7 La at 3.19 to 3.35 Å"}, "shortest_distances_of_other_pairs_Å": {"Ni–Ni": 3.87}, "lowest_mixture_of_other_formulas": [{"formula": "LaNiGa", "space_group": "P2_1/c", "share_of_atoms": 0.6, "formation_energy_eV_per_atom": -0.615, "structure_is_from": "the Materials Project"}, {"formula": "LaGa", "space_group": "Cmcm", "share_of_atoms": 0.4, "formation_energy_eV_per_atom": -0.69, "structure_is_from": "the Materials Project"}], "energy_above_that_mixture_meV_per_atom": 70}, "structure": {"cell": {"a": 11.765, "b": 3.869, "c": 11.797, "beta": 116.64}, "sites": [["La", "4i", 0.0974, 0, 0.3835], ["La", "4i", 0.2792, 0, 0.8567], ["Ni", "4i", 0.4382, 0, 0.1996], ["Ga", "4i", 0.0298, 0, 0.91], ["Ga", "4i", 0.3839, 0, 0.3874]], "relaxed_in": "r²SCAN", "before_relaxation": {"source": "a calculated one from the Alexandria database", "space_group": "C2/m", "cell": {"a": 11.844, "b": 3.826, "c": 11.937, "beta": 116.76}, "sites": [["La", "4i", 0.0985, 0, 0.384], ["La", "4i", 0.279, 0, 0.8574], ["Ni", "4i", 0.4352, 0, 0.2002], ["Ga", "4i", 0.0274, 0, 0.9087], ["Ga", "4i", 0.3823, 0, 0.3883]]}}, "notes_on_the_results": {"notes": ["The relaxed crystal is itself among the listed phases, one from Alexandria.", "No lower state came from starting with parallel or opposed spins."]}, "run_times": {"relaxation_and_ground_state": ["The learned potential PET-OMat, first guess at the structure, which DFT may not use (10 atoms): 13 s on 4 vCPUs (AMD EPYC).", "r²SCAN single point, 3 runs (10 atoms): from 15 s (162 k-points, light settings) to 28 s (40 k-points, spin-polarised) on 4 vCPUs (AMD EPYC), summing to 61 s.", "r²SCAN single point, 9 runs: from 10 s (10 atoms, 162 k-points, spin-polarised, light settings) to 43 s (20 atoms, 90 k-points, spin-polarised, light settings) on 16 vCPUs (AMD EPYC), summing to 2.8 min.", "r²SCAN relaxation (10 atoms, 180 k-points, 5 steps): 17 s on 16 vCPUs (AMD EPYC).", "r²SCAN single point with band energies (10 atoms, 240 k-points, bands at 283 k-points): 29 s on 16 vCPUs (AMD EPYC).", "Together these used 62 vCPU-minutes."]}}